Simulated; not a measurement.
{"formula": "In2P2O7", "space_group": "P2_1/c", "property": "electronic permittivity and Born charges", "method": {"name": "HSE06 perturbation theory, with the ions held, on the structure from r²SCAN", "program": "dft", "known_error": "In our tests of HSE06 on 19 crystals without moments, the electronic permittivity was typically 2% from the measured one, and at worst 35% too low."}, "notes": ["The indices and the reflectance, at normal incidence, hold well below the gap and above the vibrations, and the polarisability is by Clausius and Mossotti's relation. A single permittivity is a mean over directions, and the single index and the reflectance follow from the mean electronic permittivity. The principal indices are listed lowest first, and the birefringence is their spread.", "Tensors have x along a and y in the plane of a and b, and a Born tensor is that of the atom at its site's listed position, with a row for each direction of the field. An element's sites are numbered in the structure's order.", "The structure's stability wasn't tested in HSE06.", "The remaining notes are on the crystal's structure and ground state.", "The gap in r²SCAN is typically 20 to 30% too narrow, by our tests."], "values": {"electronic_permittivity": 2.99, "refractive_index": 1.73, "principal_refractive_indices": [1.725, 1.727, 1.736], "birefringence": 0.011, "reflectance_below_the_gap": 0.071, "electronic_polarisability_Å3_per_formula_unit": 15.4, "electronic_permittivity_tensor": [[3.01, 0, -0.01], [0, 2.98, 0], [-0.01, 0, 2.98]], "born_charges_e": [{"site": "In1", "mean": 1.83, "tensor": [[1.87, 0.03, 0.11], [0.07, 1.72, 0.11], [0.13, 0.11, 1.91]]}, {"site": "In2", "mean": 3.68, "tensor": [[3.47, -0.11, -0.08], [0.16, 3.8, -0.2], [0.01, -0.21, 3.77]]}, {"site": "P1", "mean": 3.62, "tensor": [[3.39, 0.04, 0.05], [0.24, 3.67, 0.28], [-0.53, 0.2, 3.81]]}, {"site": "P2", "mean": 3.64, "tensor": [[4.15, 0.15, -0.15], [-0.19, 3.37, 0.36], [0.29, 0.52, 3.38]]}, {"site": "O1", "mean": -1.91, "tensor": [[-1.77, 0.4, -0.17], [0.4, -2.29, 0.59], [-0.03, 0.5, -1.68]]}, {"site": "O2", "mean": -1.89, "tensor": [[-1.58, 0.07, -0.02], [0.04, -2.36, 0.17], [0.02, 0.11, -1.73]]}, {"site": "O3", "mean": -1.79, "tensor": [[-1.14, 0.06, 0.24], [0.05, -1.21, -0.06], [0.33, 0.08, -3.01]]}, {"site": "O4", "mean": -1.8, "tensor": [[-1.38, -0.17, -0.25], [-0.13, -1.34, -0.27], [-0.44, -0.29, -2.69]]}, {"site": "O5", "mean": -1.77, "tensor": [[-2.81, -0.25, 0.7], [-0.18, -1.17, 0.12], [0.72, 0.06, -1.33]]}, {"site": "O6", "mean": -1.84, "tensor": [[-2.44, -0.71, -0.25], [-0.68, -1.87, -0.02], [-0.23, -0.02, -1.21]]}, {"site": "O7", "mean": -1.77, "tensor": [[-1.76, -0.16, -0.19], [-0.26, -2.32, 0.48], [-0.25, 0.52, -1.23]]}]}, "structure": {"cell": {"a": 7.539, "b": 10.484, "c": 8.503, "beta": 106.08}, "sites": [["In", "4e", 0.1678, 0.1802, 0.0634], ["In", "4e", 0.2385, 0.5996, 0.2594], ["P", "4e", 0.1324, 0.5973, 0.8265], ["P", "4e", 0.4378, 0.6372, 0.6902], ["O", "4e", 0.0113, 0.0055, 0.221], ["O", "4e", 0.0743, 0.729, 0.7517], ["O", "4e", 0.1357, 0.5911, 0.0028], ["O", "4e", 0.3144, 0.6069, 0.5213], ["O", "4e", 0.3387, 0.5704, 0.8158], ["O", "4e", 0.3711, 0.0788, 0.77], ["O", "4e", 0.4553, 0.7211, 0.2322]], "relaxed_in": "r²SCAN", "starting_structure": "a measured one from the Crystallography Open Database"}, "ground_state": {"method": "r²SCAN", "program": "dft", "energy_above_hull_meV_per_atom": 40, "magnetic_order": "none"}, "run_times": {"this_property": ["HSE06 single point (44 atoms, 4 k-points): 19 s on 16 vCPUs (Intel Xeon).", "HSE06 DFPT permittivity and Born charges with their ground state (44 atoms, 4 k-points, further k-points of its own for the field's response): 4.4 min on 16 vCPUs (Intel Xeon).", "Together these used 75 vCPU-minutes."]}}